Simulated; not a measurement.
{"material": "amorphous Al₀.₈Si₀.₂O₁.₆ on monolayer WSe₂", "family": "amorphous insulators on monolayer channels", "design": {"channel": "WSe2", "host": "Al", "guest": "Si", "share": 0.2, "nitrogen": 0}, "what": "one periodic stack of amorphous Al₀.₈Si₀.₂O₁.₆ and monolayer WSe₂, with two interfaces", "formula": "Al44W12H8O92Se24Si11", "method": "A stack is periodic, with one perfect trigonal prismatic sheet of 12 formula units between the two faces of a film of the insulator. The film was melted and quenched alone by the learned potential PET-MAD, with every mass set to 25 u, and four hydrogens on each face, which extra anions balance (two H₂O in an oxide). Restraints kept it within 21 Å, the anions apart, and each hydrogen on an anion near its face. That potential, with D3's dispersion, laid the sheet on the film and set the stack's height. Then r²SCAN+rVV10 relaxed its atoms for up to about eight steps at Γ, and r²SCAN at one other k-point lined up the sheet and the film's middle by the potentials at their atoms. The insulator's edges are medians over 6 cells of the glass alone, which PET-MAD quenched and r²SCAN relaxed. They are from PBE0 with 1/ε∞ of exact exchange, in one snapshot of PET-MAD's zero-point and 300 K vibrations. The sheet is cut from the 2H crystal, as r²SCAN+rVV10 relaxes that. Its edges are the free sheet's in HSE06, each moved as spin–orbit coupling moves r²SCAN's. The code is our DFT code, but for the crystal, the spin–orbit shifts and the glass's ε∞, which are VASP's.", "check_against_measurements": {"summary": "This method failed its check, against 20 barriers for holes by photoemission on MoS₂ and WS₂ of one or more layers. A change of insulator was 1.31 eV off (root mean square), where 0.5 was allowed and predicting no change gives 1.28. The values were 1.0 eV off, and the worst, one each of TiO₂ and ZnO, 2.5 eV. Three changes of channel on silica were 0.95 eV off, against 0.57. Six conduction edges by internal photoemission were from 0.4 eV too low to 1.4 eV too high. These figures are from before hydrogen was tethered to the anions in the melt. The channel's gap, which the barrier for electrons subtracts, is unchecked, as are the density, the permittivity and the bonds.", "properties": {}}, "caveats": ["The barriers rest on the dipoles of the film's faces, which the potential and the assumed amount of hydrogen set, and the standard errors leave that out. The potential feels no long-range field, and nothing keeps a film unpolarised. So a stack's barriers are for the film's middle, between faces whose own can differ by 2 eV. An insulator that is grown on a sheet may meet it quite differently, and its screening of the sheet's gap isn't included.", "A stack has a gap if r²SCAN gives it over 0.3 eV at its one k-point. The others are averaged in, and the mean is unsound if they are the majority.", "By our own rule, a cell is partly crystallised if its cations' strongest Bragg peak is over half a perfect crystal's. Glassy ones have 0.15 to 0.4 of it, and some lie between.", "The hybrid's gaps of these glasses can miss those of real films by about 2 eV either way. Silica's is 9.9 eV against a measured 8.9 (Afanas'ev and Stesmans, 2000).", "The quick quench leaves defects in some films, such as molecules of water, or silicon with under four anions."], "this_stack": {"electron_barrier_ev": 1.941, "hole_barrier_ev": 3.831, "r2scan_gap_at_one_k_point_ev": 2.258}, "mean_of_all_stacks": {"electron_barrier_ev": 1.644, "hole_barrier_ev": 4.126, "percent_with_a_gap": 100.0}, "partly_crystallised": false, "strongest_bragg_peak_of_the_cations": 0.244, "closest_pair_across_without_hydrogen": {"atoms": "Se–O", "angstrom": 2.93}, "hydrogens_on_no_anion": 0, "oxygens_with_two_or_more_hydrogens": 1, "silicons_with_under_four_anions": 0, "quench_ps": 14.1, "structure_from_learned_potential": {"lattice_angstrom": [[11.424, 0.0, 0.0], [-5.712, 9.894, 0.0], [0.0, 0.0, 26.126]], "sites_fractional": [["W", 0.1431, 0.6568, 0.0547], ["Se", 0.8094, 0.3236, 0.9913], ["Se", 0.8092, 0.323, 0.1184], ["W", 0.3103, 0.9892, 0.0552], ["Se", 0.9767, 0.6566, 0.9911], ["Se", 0.9764, 0.6566, 0.1183], ["W", 0.1413, 0.1544, 0.0558], ["Se", 0.8098, 0.8237, 0.9913], ["Se", 0.8094, 0.8225, 0.1183], ["W", 0.3092, 0.4902, 0.0553], ["Se", 0.9759, 0.1556, 0.9921], ["Se", 0.9749, 0.1562, 0.1189], ["W", 0.4763, 0.8229, 0.055], ["Se", 0.1431, 0.4897, 0.9914], ["Se", 0.1411, 0.4895, 0.1179], ["W", 0.477, 0.3226, 0.0554], ["Se", 0.1445, 0.9902, 0.9916], ["Se", 0.1428, 0.9881, 0.119], ["W", 0.6423, 0.656, 0.0546], ["Se", 0.3079, 0.3207, 0.993], ["Se", 0.3093, 0.3232, 0.1188], ["W", 0.8086, 0.9897, 0.0551], ["Se", 0.4753, 0.6556, 0.9915], ["Se", 0.4764, 0.6564, 0.1186], ["W", 0.6424, 0.1557, 0.0548], ["Se", 0.31, 0.8229, 0.991], ["Se", 0.3096, 0.8221, 0.1188], ["W", 0.8097, 0.4903, 0.0549], ["Se", 0.4761, 0.1564, 0.9913], ["Se", 0.4769, 0.156, 0.1189], ["W", 0.9772, 0.8233, 0.0547], ["Se", 0.6424, 0.4887, 0.9917], ["Se", 0.6434, 0.4905, 0.1186], ["W", 0.9756, 0.3226, 0.0549], ["Se", 0.6422, 0.9895, 0.9911], ["Se", 0.6425, 0.9897, 0.1188], ["Al", 0.0759, 0.1499, 0.8581], ["O", 0.0962, 0.092, 0.5606], ["Al", 0.8225, 0.1034, 0.5482], ["O", 0.1271, 0.1263, 0.4398], ["O", 0.2199, 0.9421, 0.5806], ["Al", 0.5548, 0.2233, 0.6789], ["O", 0.9064, 0.3255, 0.8674], ["O", 0.5754, 0.1082, 0.4405], ["O", 0.7081, 0.7514, 0.3423], ["O", 0.1278, 0.3065, 0.891], ["O", 0.5975, 0.0317, 0.8401], ["Al", 0.4621, 0.5597, 0.4641], ["O", 0.3166, 0.1876, 0.3699], ["Al", 0.8903, 0.8416, 0.675], ["O", 0.3102, 0.0461, 0.4521], ["O", 0.6956, 0.5053, 0.8025], ["O", 0.3787, 0.4551, 0.4074], ["Al", 0.1001, 0.6285, 0.7998], ["O", 0.2139, 0.3665, 0.5253], ["O", 0.1242, 0.923, 0.387], ["Al", 0.341, 0.3111, 0.6952], ["O", 0.2622, 0.3156, 0.6313], ["Si", 0.3382, 0.1772, 0.8051], ["O", 0.1864, 0.512, 0.6941], ["Si", 0.275, 0.6996, 0.4445], ["Al", 0.226, 0.2528, 0.5674], ["O", 0.0222, 0.2038, 0.8043], ["Al", 0.38, 0.0882, 0.57], ["O", 0.2382, 0.0397, 0.776], ["O", 0.4543, 0.0329, 0.5263], ["Al", 0.2264, 0.5542, 0.5407], ["O", 0.9414, 0.1602, 0.4941], ["Al", 0.5461, 0.6679, 0.6729], ["O", 0.4183, 0.9552, 0.3523], ["O", 0.623, 0.2134, 0.3397], ["O", 0.3473, 0.7119, 0.2881], ["O", 0.751, 0.6927, 0.5336], ["O", 0.7464, 0.2086, 0.5394], ["O", 0.0273, 0.4495, 0.7818], ["Al", 0.0105, 0.1554, 0.7393], ["O", 0.2096, 0.7075, 0.5422], ["O", 0.33, 0.6131, 0.48], ["Al", 0.7161, 0.3814, 0.331], ["O", 0.9076, 0.9773, 0.7281], ["Si", 0.4917, 0.3435, 0.5081], ["O", 0.3112, 0.6579, 0.388], ["O", 0.4848, 0.4782, 0.5158], ["Si", 0.9666, 0.5392, 0.307], ["O", 0.6032, 0.2264, 0.7491], ["O", 0.3669, 0.2293, 0.5448], ["Si", 0.5891, 0.8896, 0.8397], ["Al", 0.3188, 0.6313, 0.8358], ["Si", 0.2312, 0.5596, 0.2743], ["O", 0.7259, 0.9111, 0.8737], ["O", 0.798, 0.6707, 0.8873], ["O", 0.9421, 0.2468, 0.7078], ["O", 0.7662, 0.4713, 0.599], ["Si", 0.4234, 0.0096, 0.4671], ["O", 0.9839, 0.993, 0.8829], ["O", 0.0041, 0.7395, 0.5795], ["O", 0.8185, 0.5031, 0.2851], ["Al", 0.2424, 0.4686, 0.3809], ["O", 0.4559, 0.1644, 0.8328], ["Al", 0.0413, 0.7154, 0.6851], ["O", 0.7381, 0.9325, 0.5356], ["O", 0.0381, 0.6755, 0.3394], ["Al", 0.5274, 0.0929, 0.7945], ["Al", 0.0796, 0.3204, 0.4836], ["O", 0.0784, 0.5405, 0.2684], ["O", 0.8848, 0.8752, 0.6102], ["O", 0.169, 0.188, 0.7171], ["Si", 0.217, 0.0723, 0.4108], ["O", 0.369, 0.1671, 0.6853], ["Al", 0.0326, 0.7511, 0.3952], ["O", 0.9001, 0.4061, 0.3472], ["Al", 0.7018, 0.6281, 0.3833], ["Al", 0.7668, 0.8479, 0.7589], ["Al", 0.0293, 0.9197, 0.5663], ["Si", 0.165, 0.776, 0.5852], ["Al", 0.7261, 0.8054, 0.5745], ["O", 0.4614, 0.9616, 0.7484], ["O", 0.7034, 0.7501, 0.7055], ["O", 0.5908, 0.7067, 0.6118], ["O", 0.6242, 0.4091, 0.6935], ["Al", 0.6854, 0.2872, 0.5852], ["Al", 0.4476, 0.3436, 0.3899], ["O", 0.1293, 0.713, 0.7385], ["Si", 0.5523, 0.9063, 0.7244], ["Al", 0.2029, 0.0478, 0.7117], ["O", 0.621, 0.3244, 0.5238], ["Al", 0.8057, 0.7652, 0.4691], ["O", 0.2975, 0.5715, 0.5984], ["O", 0.3769, 0.8561, 0.4505], ["O", 0.1534, 0.5768, 0.8594], ["Al", 0.8036, 0.1614, 0.6632], ["O", 0.4711, 0.7537, 0.8623], ["O", 0.8625, 0.6921, 0.4145], ["O", 0.1121, 0.6588, 0.4395], ["O", 0.062, 0.4553, 0.51], ["Al", 0.304, 0.3749, 0.8727], ["O", 0.8179, 0.781, 0.8083], ["Al", 0.2781, 0.473, 0.6481], ["Al", 0.7901, 0.4953, 0.6657], ["O", 0.942, 0.5074, 0.6859], ["O", 0.419, 0.4983, 0.689], ["Al", 0.9066, 0.2951, 0.3928], ["Al", 0.6091, 0.0741, 0.3722], ["O", 0.2745, 0.5214, 0.22], ["Al", 0.8388, 0.6111, 0.5556], ["O", 0.6183, 0.4539, 0.3614], ["Al", 0.7711, 0.9476, 0.3726], ["O", 0.8443, 0.3508, 0.4455], ["O", 0.727, 0.2632, 0.6534], ["O", 0.832, 0.9174, 0.4323], ["O", 0.6777, 0.0103, 0.6921], ["O", 0.6275, 0.8711, 0.7782], ["O", 0.4535, 0.7599, 0.6968], ["Al", 0.4218, 0.8013, 0.3432], ["O", 0.8704, 0.5599, 0.4997], ["Al", 0.2661, 0.6891, 0.7136], ["O", 0.97, 0.8857, 0.5003], ["O", 0.4595, 0.4561, 0.9005], ["Al", 0.9721, 0.5119, 0.4743], ["O", 0.6279, 0.6554, 0.4391], ["O", 0.4156, 0.3153, 0.7669], ["O", 0.0738, 0.8976, 0.6851], ["Si", 0.8197, 0.6364, 0.8281], ["O", 0.2961, 0.6931, 0.7801], ["Al", 0.6928, 0.2486, 0.4815], ["Al", 0.0156, 0.4247, 0.7156], ["O", 0.8771, 0.1461, 0.6098], ["O", 0.2826, 0.4658, 0.824], ["Al", 0.8433, 0.8399, 0.8766], ["O", 0.7896, 0.1249, 0.3851], ["Al", 0.5949, 0.3779, 0.7609], ["O", 0.8853, 0.9998, 0.3216], ["O", 0.9611, 0.6462, 0.8195], ["O", 0.4929, 0.3135, 0.4487], ["O", 0.2542, 0.2077, 0.8489], ["O", 0.1822, 0.7404, 0.6446], ["Al", 0.9737, 0.0295, 0.4721], ["O", 0.5164, 0.1783, 0.6118], ["O", 0.869, 0.6736, 0.6774], ["O", 0.5935, 0.9035, 0.3629], ["Al", 0.0873, 0.3925, 0.8364], ["O", 0.0845, 0.3649, 0.4149], ["O", 0.218, 0.4501, 0.3168], ["H", 0.361, 0.9869, 0.3388], ["H", 0.7708, 0.7874, 0.314], ["H", 0.2366, 0.4262, 0.2144], ["H", 0.9793, 0.032, 0.3274], ["H", 0.8662, 0.3705, 0.8492], ["H", 0.541, 0.5177, 0.8829], ["H", 0.775, 0.001, 0.8885], ["H", 0.9008, 0.3415, 0.9038]]}, "structure_after_r2scan": {"lattice_angstrom": [[11.424, 0.0, 0.0], [-5.712, 9.894, 0.0], [0.0, 0.0, 26.126]], "sites_fractional": [["W", 0.1304, 0.6456, 0.0559], ["Se", 0.7972, 0.3129, 0.9922], ["Se", 0.7975, 0.3121, 0.1197], ["W", 0.2982, 0.9791, 0.0561], ["Se", 0.9651, 0.6452, 0.9916], ["Se", 0.9649, 0.6465, 0.1202], ["W", 0.1287, 0.1434, 0.0561], ["Se", 0.7985, 0.8136, 0.9918], ["Se", 0.7973, 0.8117, 0.1189], ["W", 0.2971, 0.4795, 0.0558], ["Se", 0.963, 0.145, 0.9919], ["Se", 0.9631, 0.1451, 0.12], ["W", 0.4641, 0.8115, 0.0558], ["Se", 0.1306, 0.4797, 0.9919], ["Se", 0.1291, 0.4781, 0.1193], ["W", 0.4657, 0.3122, 0.0562], ["Se", 0.1326, 0.979, 0.9919], ["Se", 0.1305, 0.9779, 0.12], ["W", 0.63, 0.6444, 0.0551], ["Se", 0.2967, 0.3101, 0.9934], ["Se", 0.2968, 0.3118, 0.1196], ["W", 0.797, 0.9796, 0.0557], ["Se", 0.4632, 0.6453, 0.9916], ["Se", 0.4648, 0.6453, 0.1196], ["W", 0.6299, 0.145, 0.0559], ["Se", 0.2974, 0.8121, 0.9919], ["Se", 0.2977, 0.8116, 0.12], ["W", 0.7987, 0.4805, 0.0562], ["Se", 0.4639, 0.1456, 0.9918], ["Se", 0.4646, 0.1454, 0.1202], ["W", 0.9655, 0.812, 0.0555], ["Se", 0.6323, 0.4778, 0.9922], ["Se", 0.6315, 0.48, 0.12], ["W", 0.9641, 0.3117, 0.0556], ["Se", 0.6297, 0.9788, 0.9918], ["Se", 0.6303, 0.9785, 0.1198], ["Al", 0.0818, 0.1508, 0.859], ["O", 0.1022, 0.0956, 0.566], ["Al", 0.8222, 0.1038, 0.5479], ["O", 0.128, 0.1304, 0.4373], ["O", 0.2227, 0.9439, 0.5761], ["Al", 0.5591, 0.2255, 0.6783], ["O", 0.9121, 0.3243, 0.8683], ["O", 0.5766, 0.1111, 0.4389], ["O", 0.7039, 0.753, 0.3416], ["O", 0.1317, 0.306, 0.8923], ["O", 0.6078, 0.0376, 0.8407], ["Al", 0.4614, 0.5621, 0.4632], ["O", 0.3197, 0.19, 0.3689], ["Al", 0.8989, 0.8418, 0.675], ["O", 0.3133, 0.0535, 0.4523], ["O", 0.7063, 0.5066, 0.8024], ["O", 0.3779, 0.458, 0.4065], ["Al", 0.1096, 0.6323, 0.8013], ["O", 0.2126, 0.3677, 0.5256], ["O", 0.1281, 0.9243, 0.3878], ["Al", 0.347, 0.3141, 0.6953], ["O", 0.2723, 0.323, 0.6313], ["Si", 0.3453, 0.1814, 0.8056], ["O", 0.1985, 0.5139, 0.6967], ["Si", 0.2717, 0.702, 0.4466], ["Al", 0.2297, 0.2568, 0.5681], ["O", 0.0301, 0.2059, 0.8047], ["Al", 0.3824, 0.0915, 0.5686], ["O", 0.2448, 0.0443, 0.7762], ["O", 0.4596, 0.0384, 0.5251], ["Al", 0.2254, 0.5527, 0.5398], ["O", 0.9414, 0.1596, 0.4937], ["Al", 0.5574, 0.6693, 0.6755], ["O", 0.4175, 0.9613, 0.3516], ["O", 0.6246, 0.2176, 0.3381], ["O", 0.3429, 0.7153, 0.2894], ["O", 0.7511, 0.6952, 0.5326], ["O", 0.7475, 0.2103, 0.5385], ["O", 0.0388, 0.4537, 0.7829], ["Al", 0.0174, 0.1583, 0.7398], ["O", 0.2107, 0.7091, 0.5365], ["O", 0.3302, 0.6141, 0.4797], ["Al", 0.7159, 0.3857, 0.3301], ["O", 0.9161, 0.9806, 0.7284], ["Si", 0.4931, 0.3474, 0.5073], ["O", 0.3076, 0.6607, 0.3892], ["O", 0.4848, 0.4815, 0.5152], ["Si", 0.9659, 0.5431, 0.3059], ["O", 0.6078, 0.2274, 0.7487], ["O", 0.3686, 0.2329, 0.5438], ["Si", 0.5986, 0.8951, 0.842], ["Al", 0.3243, 0.6349, 0.8429], ["Si", 0.229, 0.5634, 0.2743], ["O", 0.7357, 0.915, 0.8749], ["O", 0.8076, 0.671, 0.8876], ["O", 0.9484, 0.2492, 0.7082], ["O", 0.772, 0.4735, 0.5981], ["Si", 0.4251, 0.0138, 0.466], ["O", 0.9919, 0.9931, 0.8833], ["O", 0.0038, 0.7448, 0.5716], ["O", 0.8175, 0.5057, 0.2841], ["Al", 0.2412, 0.4735, 0.381], ["O", 0.463, 0.1679, 0.833], ["Al", 0.0519, 0.7153, 0.684], ["O", 0.7336, 0.9321, 0.537], ["O", 0.0359, 0.6787, 0.3386], ["Al", 0.5349, 0.0963, 0.7952], ["Al", 0.0786, 0.3207, 0.4835], ["O", 0.0765, 0.5439, 0.2669], ["O", 0.8857, 0.8743, 0.6103], ["O", 0.1757, 0.192, 0.7169], ["Si", 0.2193, 0.0753, 0.4097], ["O", 0.3749, 0.1704, 0.6855], ["Al", 0.0312, 0.7531, 0.3947], ["O", 0.9009, 0.411, 0.3469], ["Al", 0.7013, 0.6316, 0.3827], ["Al", 0.7772, 0.8524, 0.76], ["Al", 0.028, 0.9235, 0.5645], ["Si", 0.1627, 0.7776, 0.5794], ["Al", 0.7263, 0.8059, 0.5751], ["O", 0.4685, 0.9619, 0.7503], ["O", 0.7149, 0.752, 0.707], ["O", 0.5937, 0.7066, 0.6137], ["O", 0.6319, 0.412, 0.6932], ["Al", 0.6876, 0.2888, 0.5844], ["Al", 0.4478, 0.3471, 0.3889], ["O", 0.1434, 0.7116, 0.7365], ["Si", 0.5622, 0.9097, 0.7269], ["Al", 0.2089, 0.0507, 0.712], ["O", 0.6211, 0.3261, 0.5234], ["Al", 0.8028, 0.7701, 0.4683], ["O", 0.2941, 0.5733, 0.5981], ["O", 0.3748, 0.8595, 0.4494], ["O", 0.1552, 0.577, 0.8626], ["Al", 0.8094, 0.1646, 0.6635], ["O", 0.4801, 0.761, 0.8655], ["O", 0.8615, 0.6971, 0.4141], ["O", 0.108, 0.659, 0.4388], ["O", 0.0601, 0.4554, 0.5093], ["Al", 0.3091, 0.3753, 0.8757], ["O", 0.8241, 0.7829, 0.8094], ["Al", 0.2881, 0.4801, 0.6477], ["Al", 0.7983, 0.4958, 0.6652], ["O", 0.9479, 0.5055, 0.6865], ["O", 0.4274, 0.5017, 0.6898], ["Al", 0.9062, 0.2976, 0.3913], ["Al", 0.6088, 0.0777, 0.3705], ["O", 0.2779, 0.5281, 0.2208], ["Al", 0.8374, 0.6107, 0.5532], ["O", 0.6182, 0.4579, 0.3607], ["Al", 0.7644, 0.9453, 0.3693], ["O", 0.8433, 0.349, 0.4444], ["O", 0.73, 0.2638, 0.6527], ["O", 0.8268, 0.92, 0.4294], ["O", 0.6854, 0.0125, 0.6933], ["O", 0.637, 0.8743, 0.7801], ["O", 0.4635, 0.7597, 0.701], ["Al", 0.416, 0.8044, 0.3444], ["O", 0.8638, 0.5543, 0.4975], ["Al", 0.2819, 0.6849, 0.7211], ["O", 0.9664, 0.8956, 0.4988], ["O", 0.464, 0.4541, 0.9037], ["Al", 0.9699, 0.5109, 0.4729], ["O", 0.6269, 0.6592, 0.4384], ["O", 0.4233, 0.3195, 0.7672], ["O", 0.0812, 0.8989, 0.686], ["Si", 0.8292, 0.6395, 0.8281], ["O", 0.303, 0.6983, 0.7869], ["Al", 0.6925, 0.2502, 0.4809], ["Al", 0.0247, 0.4274, 0.7167], ["O", 0.8794, 0.1494, 0.6091], ["O", 0.2905, 0.4715, 0.8282], ["Al", 0.8506, 0.84, 0.8783], ["O", 0.7919, 0.1276, 0.3807], ["Al", 0.6027, 0.3806, 0.7608], ["O", 0.8727, 0.9852, 0.317], ["O", 0.9727, 0.6552, 0.8175], ["O", 0.4957, 0.32, 0.4477], ["O", 0.2608, 0.2111, 0.8493], ["O", 0.1735, 0.7362, 0.6373], ["Al", 0.9705, 0.0328, 0.466], ["O", 0.5185, 0.1816, 0.6111], ["O", 0.8794, 0.6746, 0.6755], ["O", 0.5886, 0.905, 0.3629], ["Al", 0.0939, 0.3953, 0.8386], ["O", 0.0833, 0.3661, 0.4149], ["O", 0.2121, 0.453, 0.3172], ["H", 0.3612, 0.9939, 0.3377], ["H", 0.7612, 0.7841, 0.3115], ["H", 0.2384, 0.4336, 0.2132], ["H", 0.94, 0.0761, 0.3083], ["H", 0.8643, 0.3629, 0.8512], ["H", 0.549, 0.5139, 0.8876], ["H", 0.7845, 0.0028, 0.8914], ["H", 0.9064, 0.3374, 0.9049]]}, "definitions": "The barrier for holes is the channel's valence edge less the insulator's, and that for electrons is the insulator's conduction edge less the channel's. By our own rule, the glass's valence edge passes over one filled level for every 20 anions, which in oxides usually puts it 0.2 to 0.7 eV under the highest, and with nitrogen can put it further. Its conduction edge passes over up to as many empty levels that are spread over fewer than ten atoms.", "run_times": ["r²SCAN and HSE06 on the channel in our DFT code, 2 runs (3 to 12 atoms): 24 to 45 s each on 16 vCPUs (AMD EPYC, Intel Xeon).", "melt, quench and vibrations of the glass with PET-MAD, 6 runs (117 atoms): 1,820 to 1,961 s each on 4 vCPUs (AMD EPYC).", "r²SCAN relaxation of the glass in our DFT code, 6 runs (117 atoms): 81 to 266 s each on 16 vCPUs (AMD EPYC).", "levels of the glass in our DFT code, once with HSE06 and twice with dielectric-dependent PBE0, 6 runs (117 atoms): 115 to 319 s each on 16 vCPUs (AMD EPYC).", "melt and quench of the film with PET-MAD, 16 runs (155 atoms): 1,679 to 3,395 s each on 4 vCPUs (AMD EPYC, Intel Xeon).", "relaxation of the sheet on the film with PET-MAD and D3, 16 runs (191 atoms): 512 to 1,064 s each on 4 vCPUs (AMD EPYC).", "r²SCAN+rVV10 relaxation of the stack in our DFT code, 16 runs (191 atoms): 76 to 175 s each on 16 vCPUs (AMD EPYC, Intel Xeon)."]}